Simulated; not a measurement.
{"formula": "C2H5N3O4S2", "space_group": "P2_12_12_1", "property": "electric field gradients and quadrupole couplings", "method": {"name": "r²SCAN+rVV10", "program": "dft", "known_error": "In our tests on 74 crystals, 83 quadrupole couplings of various elements lay typically 10% from the measured ones, and within 25% four times in five, though small ones can be far off."}, "notes": ["The gradients are for atoms at rest. Vzz is the tensor's principal value of largest size. A coupling is the size of eQVzz/h, for the isotope's tabulated quadrupole moment Q (Stone, IAEA, INDC(NDS)-0833, 2021). A site's number counts its element's sites in the structure's order.", "Our tests had no ²H, and no ¹⁴N in a molecule. Where water or a CH₃, NH₃ or NH₄ group turns, a measured coupling is an average, and can be far smaller.", "The remaining notes are on the crystal's structure and ground state.", "In a crystal of molecules, the gap in r²SCAN+rVV10 was typically 35 to 45% narrower than by G₀W₀ in our tests."], "caution": "Some of these results are doubtful; see the notes after them.", "structure": {"cell": {"a": 5.116, "b": 10.153, "c": 12.91}, "sites": [["C", "4a", 0.0716, 0.1644, 0.3715], ["C", "4a", 0.1825, 0.8625, 0.1467], ["H", "4a", -0.0042, 0.0564, 0.7115], ["H", "4a", 0.1101, 0.455, 0.4448], ["H", "4a", 0.151, 0.0658, 0.3695], ["H", "4a", 0.1723, 0.1705, 0.9717], ["H", "4a", 0.1855, 0.9481, 0.6364], ["O", "4a", 0.1068, 0.133, 0.9041], ["O", "4a", 0.2003, 0.4333, 0.0104], ["O", "4a", 0.2298, 0.2174, 0.0869], ["O", "4a", 0.2307, 0.4101, 0.1986], ["N", "4a", 0.036, 0.3715, 0.4096], ["N", "4a", 0.1565, 0.0398, 0.6666], ["N", "4a", 0.1819, 0.2607, 0.4192], ["S", "4a", 0.2008, 0.6427, 0.5976], ["S", "4a", 0.2209, 0.7025, 0.1895]], "relaxed_in": "r²SCAN+rVV10", "starting_structure": "a measured one from the Crystallography Open Database"}, "values": {"sites": {"C1": {"Vzz_1e21_V_per_m2": -2.77, "asymmetry": 0.11}, "C2": {"Vzz_1e21_V_per_m2": 1.61, "asymmetry": 0.66}, "H1": {"Vzz_1e21_V_per_m2": 3.04, "asymmetry": 0.2, "isotope": "2H", "quadrupole_coupling_size_MHz": 0.21, "highest_NQR_line_MHz": 0.168}, "H2": {"Vzz_1e21_V_per_m2": 2.61, "asymmetry": 0.21, "isotope": "2H", "quadrupole_coupling_size_MHz": 0.181, "highest_NQR_line_MHz": 0.145}, "H3": {"Vzz_1e21_V_per_m2": 2.79, "asymmetry": 0.08, "isotope": "2H", "quadrupole_coupling_size_MHz": 0.192, "highest_NQR_line_MHz": 0.148}, "H4": {"Vzz_1e21_V_per_m2": 2.5, "asymmetry": 0.15, "isotope": "2H", "quadrupole_coupling_size_MHz": 0.173, "highest_NQR_line_MHz": 0.136}, "H5": {"Vzz_1e21_V_per_m2": 3.12, "asymmetry": 0.2, "isotope": "2H", "quadrupole_coupling_size_MHz": 0.216, "highest_NQR_line_MHz": 0.173}, "O1": {"Vzz_1e21_V_per_m2": 14.3, "asymmetry": 0.91, "isotope": "17O", "quadrupole_coupling_size_MHz": 8.83, "highest_NQR_line_MHz": 2.37}, "O2": {"Vzz_1e21_V_per_m2": 12.8, "asymmetry": 0.18, "isotope": "17O", "quadrupole_coupling_size_MHz": 7.95, "highest_NQR_line_MHz": 2.37}, "O3": {"Vzz_1e21_V_per_m2": 13.3, "asymmetry": 0.07, "isotope": "17O", "quadrupole_coupling_size_MHz": 8.24, "highest_NQR_line_MHz": 2.47}, "O4": {"Vzz_1e21_V_per_m2": 12.8, "asymmetry": 0.12, "isotope": "17O", "quadrupole_coupling_size_MHz": 7.93, "highest_NQR_line_MHz": 2.37}, "N1": {"Vzz_1e21_V_per_m2": -7.76, "asymmetry": 0.8, "Vzz_axis": "at 89° to the line to its nearest atom, an H", "isotope": "14N", "quadrupole_coupling_size_MHz": 3.84, "highest_NQR_line_MHz": 3.64}, "N2": {"Vzz_1e21_V_per_m2": -7.23, "asymmetry": 0.52, "Vzz_axis": "at 89° to the line to its nearest atom, an H", "isotope": "14N", "quadrupole_coupling_size_MHz": 3.57, "highest_NQR_line_MHz": 3.15}, "N3": {"Vzz_1e21_V_per_m2": -9.47, "asymmetry": 0.58, "Vzz_axis": "at 39° to its shortest bond (to C)", "isotope": "14N", "quadrupole_coupling_size_MHz": 4.68, "highest_NQR_line_MHz": 4.19}, "S1": {"Vzz_1e21_V_per_m2": 5.16, "asymmetry": 0.33, "isotope": "33S", "quadrupole_coupling_size_MHz": 8.66, "highest_NQR_line_MHz": 4.41}, "S2": {"Vzz_1e21_V_per_m2": 18.5, "asymmetry": 0.74, "isotope": "33S", "quadrupole_coupling_size_MHz": 31.0, "highest_NQR_line_MHz": 16.8}}}, "ground_state": {"method": "r²SCAN+rVV10", "program": "dft", "energy_above_hull_meV_per_atom": 168, "magnetic_order": "none"}, "notes_on_the_results": {"notes": ["By Löwdin's projections, N1's p orbital along the axis of Vzz holds 1.53 electrons, and the two across it 1.18 each on average; N2's p orbital along the axis of Vzz holds 1.62 electrons, and the two across it 1.29 each on average; N3's p orbital along the axis of Vzz holds 1.55 electrons, and the two across it 1.09 each on average. These counts move charge from anions to cations, so they compare only between sites with like neighbours, and to about 0.03 electron. In our tests such counts followed large changes of a gradient, but not always those of about 10%.", "Where the asymmetry is near 1, Vzz's sign and axis say little."]}, "run_times": {"this_property": ["r²SCAN+rVV10 single point with electric field gradients (64 atoms, 60 k-points): 37 s on 16 vCPUs (Intel Xeon).", "r²SCAN+rVV10 single point (64 atoms, 60 k-points): 45 s on 16 vCPUs (AMD EPYC).", "Together these used 22 vCPU-minutes."]}}